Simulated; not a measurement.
{"series": "Core levels after a step on α-cristobalite SiO₂(101) with 4.9 single silanols per nm²: first MCl₄ binds at O–H and loses Cl as HCl; and in this step H₂O replaces the grafted group's Cl with OH, releasing HCl", "what_changes": "the central atom M", "about": "These values are gathered from the members' own records, and the series may have further members that aren't given here. A pair of members is compared in the methods that have both. The methods disagree on it if two put it in opposite orders, each by more than any stated margin, and it's otherwise too close to tell if one is within that margin. Signs are counted likewise. A percentage is null where the mean size is within the margin. Agreement between methods doesn't show that they're right.", "quantities": [{"quantity": "Cl 2p3/2 binding energy from the clean face's vacuum level, in eV", "methods_and_checks": ["Plane-wave PAW DFT in VASP 6.6.1, as the difference of total energies with and without a core hole, corrected on a surface for the hole's periodic images. Each functional takes the same structure, which r²SCAN+rVV10 in our DFT code relaxed, mostly from a learned potential's proposal. Each element's binding energies are tied to one measured line, so the functionals' agreement on their size shows little, and it's their changes between members that test them. The runs have a frozen core, and on our test molecules r²SCAN's 2p shifts of Al, Si, P and S were on average 6 to 7% larger than all-electron PySCF's, by up to 0.6 eV, and some metals' were off by as large a share or more. A small shift whose initial- and final-state parts nearly cancel can be off by a larger one. A member with unlike atoms of an element gives the sort that its note names. Unless the quantity names an element, that atom can be of another element from one member to the next, as the one that binds comes first. Outside metals each face has its own zero, its vacuum level, so a change of binding energy between faces includes that of their potentials, and spectra wouldn't show it as it stands. Members can differ in their site and coverage, and their own records have the known errors."], "members": [{"member": "Hf", "note": "2p3/2 of Cl in Cl2HHfO, bonded to Hf; its sort is unchecked against measurements", "r²SCAN": 204.92, "HSE06": 204.95, "PBEsol": 204.95}, {"member": "Si", "note": "2p3/2 of Cl in Cl2HOSi, bonded to Si; its sort is unchecked against measurements", "r²SCAN": 205.9, "HSE06": 205.91, "PBEsol": 205.85}, {"member": "V", "note": "2p3/2 of Cl in Cl2HOV, bonded to V; its sort is unchecked against measurements", "r²SCAN": 204.62, "HSE06": 204.69, "PBEsol": 204.63}, {"member": "Zr", "note": "2p3/2 of Cl in Cl2HOZr, bonded to Zr; its sort is unchecked against measurements", "r²SCAN": 204.17, "HSE06": 204.21, "PBEsol": 204.2}], "agreement": {"margin": 0.1, "all methods": {"on_each_member's_sign": {"agree": 4, "disagree": 0}, "on_each_pair's_order": {"agree": 6, "disagree": 0}}, "HSE06 against r²SCAN": {"on_each_member's_sign": {"agree": 4, "disagree": 0}, "on_each_pair's_order": {"agree": 6, "disagree": 0}, "mean_difference": 0.0375, "mean_absolute_difference_as_percent_of_the_mean_size": 0.0, "mean_absolute_difference_in_changes_between_members_as_percent_of_their_mean_size": 3.5}, "PBEsol against r²SCAN": {"on_each_member's_sign": {"agree": 4, "disagree": 0}, "on_each_pair's_order": {"agree": 6, "disagree": 0}, "mean_difference": 0.005, "mean_absolute_difference_as_percent_of_the_mean_size": 0.0, "mean_absolute_difference_in_changes_between_members_as_percent_of_their_mean_size": 4.7}}}, {"quantity": "O 1s binding energy from the clean face's vacuum level, in eV", "methods_and_checks": ["Plane-wave PAW DFT in VASP 6.6.1, as the difference of total energies with and without a core hole, corrected on a surface for the hole's periodic images. Each functional takes the same structure, which r²SCAN+rVV10 in our DFT code relaxed, mostly from a learned potential's proposal. Each element's binding energies are tied to one measured line, so the functionals' agreement on their size shows little, and it's their changes between members that test them. The runs have a frozen core, and on our test molecules r²SCAN's 2p shifts of Al, Si, P and S were on average 6 to 7% larger than all-electron PySCF's, by up to 0.6 eV, and some metals' were off by as large a share or more. A small shift whose initial- and final-state parts nearly cancel can be off by a larger one. A member with unlike atoms of an element gives the sort that its note names. Unless the quantity names an element, that atom can be of another element from one member to the next, as the one that binds comes first. Outside metals each face has its own zero, its vacuum level, so a change of binding energy between faces includes that of their potentials, and spectra wouldn't show it as it stands. Members can differ in their site and coverage, and their own records have the known errors."], "members": [{"member": "Hf", "note": "1s of O in Cl2HHfO, bonded to H and Hf; its sort is unchecked against measurements", "r²SCAN": 538.05, "HSE06": 538.04, "PBEsol": 538.07}, {"member": "Si", "note": "1s of O in Cl2HOSi, bonded to H and Si; its sort is unchecked against measurements", "r²SCAN": 538.53, "HSE06": 538.53, "PBEsol": 538.5}, {"member": "V", "note": "1s of O in Cl2HOV, bonded to H and V; its sort is unchecked against measurements", "r²SCAN": 537.48, "HSE06": 537.51, "PBEsol": 537.47}, {"member": "Zr", "note": "1s of O in Cl2HOZr, bonded to H and Zr; its sort is unchecked against measurements", "r²SCAN": 536.93, "HSE06": 536.92, "PBEsol": 536.94}], "agreement": {"margin": 0.1, "all methods": {"on_each_member's_sign": {"agree": 4, "disagree": 0}, "on_each_pair's_order": {"agree": 6, "disagree": 0}}, "HSE06 against r²SCAN": {"on_each_member's_sign": {"agree": 4, "disagree": 0}, "on_each_pair's_order": {"agree": 6, "disagree": 0}, "mean_difference": 0.0025, "mean_absolute_difference_as_percent_of_the_mean_size": 0.0, "mean_absolute_difference_in_changes_between_members_as_percent_of_their_mean_size": 2.4}, "PBEsol against r²SCAN": {"on_each_member's_sign": {"agree": 4, "disagree": 0}, "on_each_pair's_order": {"agree": 6, "disagree": 0}, "mean_difference": -0.0025, "mean_absolute_difference_as_percent_of_the_mean_size": 0.0, "mean_absolute_difference_in_changes_between_members_as_percent_of_their_mean_size": 3.2}}}, {"quantity": "shift from the substrate's own line, of a surface atom that the species has changed, in eV", "methods_and_checks": ["Plane-wave PAW DFT in VASP 6.6.1, as the difference of total energies with and without a core hole, corrected on a surface for the hole's periodic images. Each functional takes the same structure, which r²SCAN+rVV10 in our DFT code relaxed, mostly from a learned potential's proposal. Each element's binding energies are tied to one measured line, so the functionals' agreement on their size shows little, and it's their changes between members that test them. The runs have a frozen core, and on our test molecules r²SCAN's 2p shifts of Al, Si, P and S were on average 6 to 7% larger than all-electron PySCF's, by up to 0.6 eV, and some metals' were off by as large a share or more. A small shift whose initial- and final-state parts nearly cancel can be off by a larger one. A member with unlike atoms of an element gives the sort that its note names. Unless the quantity names an element, that atom can be of another element from one member to the next, as the one that binds comes first. Outside metals each face has its own zero, its vacuum level, so a change of binding energy between faces includes that of their potentials, and spectra wouldn't show it as it stands. Members can differ in their site and coverage, and their own records have the known errors."], "members": [{"member": "Hf", "note": "1s of surface O bonded to Si, and to Hf of the species; its sort is unchecked against measurements", "r²SCAN": -0.55, "HSE06": -0.54, "PBEsol": -0.5}, {"member": "Si", "note": "1s of surface O bonded to Si, and to Si of the species; its sort is unchecked against measurements", "r²SCAN": 0.2, "HSE06": 0.19, "PBEsol": 0.2}, {"member": "V", "note": "1s of surface O bonded to Si, and to V of the species; its sort is unchecked against measurements", "r²SCAN": -0.61, "HSE06": -0.56, "PBEsol": -0.56}, {"member": "Zr", "note": "1s of surface O bonded to Si, and to Zr of the species; its sort is unchecked against measurements", "r²SCAN": -1.01, "HSE06": -1.0, "PBEsol": -0.96}], "agreement": {"margin": 0.1, "all methods": {"on_each_member's_sign": {"agree": 4, "disagree": 0}, "on_each_pair's_order": {"agree": 5, "disagree": 0, "too_close_to_tell": 1}}, "HSE06 against r²SCAN": {"on_each_member's_sign": {"agree": 4, "disagree": 0}, "on_each_pair's_order": {"agree": 5, "disagree": 0, "too_close_to_tell": 1}, "mean_difference": 0.015, "mean_absolute_difference_as_percent_of_the_mean_size": 3.4, "mean_absolute_difference_in_changes_between_members_as_percent_of_their_mean_size": 4.9}, "PBEsol against r²SCAN": {"on_each_member's_sign": {"agree": 4, "disagree": 0}, "on_each_pair's_order": {"agree": 5, "disagree": 0, "too_close_to_tell": 1}, "mean_difference": 0.0375, "mean_absolute_difference_as_percent_of_the_mean_size": 6.3, "mean_absolute_difference_in_changes_between_members_as_percent_of_their_mean_size": 4.1}}}]}